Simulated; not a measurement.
{"formula": "KSbO2", "space_group": "C2/c", "property": "elastic stiffness", "method": {"name": "r²SCAN, from the stresses under strains of about 1% with the atoms relaxed, at 0 K", "program": "dft", "known_error": "In our tests of r²SCAN on semiconductors and insulators without moments, the bulk modulus was typically 6% from the measured one (167 crystals), and the shear modulus 4%, mostly too high (57)."}, "notes": ["The constants are the independent ones, in Voigt's notation, with x along a and y in the plane of a and b.", "The first three moduli are a polycrystal's, as Hill's means of Reuss's and Voigt's bounds, and they give the sound speeds and the Debye temperature. The hydrostatic bulk modulus is a single crystal's, in the limit of zero pressure. The minimum conductivity is Cahill's estimate of what vibrations alone would carry in the same solid fully disordered, at high temperature, and isn't the crystal's.", "An elastically stable crystal can still have unstable vibrations.", "The values leave out spin–orbit coupling.", "The remaining notes are on the crystal's structure and ground state.", "The gap in r²SCAN is typically 20 to 30% too narrow, by our tests."], "caution": "Some of these results are doubtful; see the notes after them.", "structure": {"cell": {"a": 7.879, "b": 8.325, "c": 5.598, "beta": 124.81}, "sites": [["K", "4e", 0, 0.1345, 0.25], ["Sb", "4e", 0, 0.5978, 0.25], ["O", "8f", 0.1811, 0.4488, 0.219]], "relaxed_in": "r²SCAN", "starting_structure": "a calculated one from the Materials Project"}, "values": {"bulk_modulus_GPa": 31.0, "shear_modulus_GPa": 18.4, "young_modulus_GPa": 46.1, "poisson_ratio": 0.25, "elastically_stable": true, "elastic_constants_GPa": {"C11": 57.8, "C12": 19.4, "C13": 36.4, "C22": 23.7, "C23": 23.0, "C33": 110, "C44": 16.1, "C55": 42.3, "C66": 16.2, "C15": -8.1, "C25": 1.1, "C35": -10.9, "C46": -5.5}, "density_g_per_cm3": 4.25, "hydrostatic_bulk_modulus_GPa": 23.2, "bulk_modulus_bounds_GPa": [23.2, 38.8], "shear_modulus_bounds_GPa": [14.4, 22.4], "universal_anisotropy_index": 3.4, "bulk_over_shear_modulus": 1.68, "young_moduli_along_x_y_z_GPa": [37.3, 15.3, 78.3], "linear_compressibilities_along_x_y_z_per_TPa": [4.52, 39.1, -0.61], "longitudinal_sound_speed_km_per_s": 3.62, "transverse_sound_speed_km_per_s": 2.08, "mean_sound_speed_km_per_s": 2.31, "debye_temperature_K": 259, "minimum_lattice_thermal_conductivity_W_per_m_K": 0.61}, "ground_state": {"method": "r²SCAN", "program": "dft", "energy_above_hull_meV_per_atom": 0, "magnetic_order": "none"}, "notes_on_the_results": {"notes": ["The crystal is so anisotropic that its polycrystal's moduli are only a rough guide.", "The remaining notes are on the crystal's structure and ground state.", "Learned potentials relaxed some other structures of this formula and put them higher, and DFT didn't calculate them, so one may still be lower."]}, "run_times": {"this_property": ["r²SCAN relaxation in a fixed cell for the elastic constants, 9 runs (8 atoms, 120 k-points): from 7 s (1 step) to 14 s (6 steps) on 16 vCPUs (AMD EPYC), summing to 89 s."]}}